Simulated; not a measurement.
{"material": "amorphous Al₆₂La₂₉Si₉ oxide", "family": "amorphous high-κ oxides", "design": {"base": "Al", "second": "Si", "second_percent": 9, "third": "La", "third_percent": 29, "fourth": null, "fourth_percent": 0, "nitrogen": 0}, "nominal_atomic_percent": {"Al": 24.36, "La": 11.39, "O": 60.71, "Si": 3.54}, "method": "One cell of this glass, which learned potentials quenched from the melt and DFT then relaxed. One cell's values scatter about the glass's. Springs kept the hot anions from pairing. So fast a quench leaves more disorder than a real glass has, and the composition may really crystallise or unmix. VASP then calculated the cells in r²SCAN+rVV10 at one k-point, without spin. A cell counts as relaxed if no force is over 0.15 eV/Å. A learned potential proposes how the ions follow a strain or a field, and directions in which it slides are pinned. That can leave one cell's modulus a fifth too high. The moduli are Voigt's averages, an upper bound. Neighbours are counted within 1.32 times the cation's usual distance to its three nearest anions, and their means are over the cations. The mean bond length averages each kind of bond's median. The formation energy is from the elements' crystals and molecules, whose runs had their own cutoff and k-meshes, with no correction. The electrons' responses are plain r²SCAN's. The spectrum is of independent electrons on a finer mesh, with the empty bands raised by HSE06's shift. Tauc's line is fitted where α is 30,000 to 200,000 per cm, and no gap is given where it ends well below the cells' lowest transitions. The index is at 633 nm, from ε∞ in a finite field, with that spectrum's dispersion.", "check_against_measurements": {"summary": "Against measurements on dense films and bulk glasses of oxides and oxynitrides, this method's mean error, and its root-mean-square error in a change, were: density 1% low and 5% (45 cases); Young's modulus 18% low and 21% (29 cases); index 1% high and 3% (34 cases); dielectric constant κ 3% low and 37% (76 cases); Tauc gap 13% low and 23% (31 cases, and 1 with no value). Over amorphous materials of all sorts, they were 1% high and 2% for 50 bond lengths, and 1% high and 13% for 53 coordination numbers. No formation energy or thermal conductivity was compared.", "properties": {"density": {"bar": "met", "least_change_taken_as_resolved": "12%"}, "Young's modulus": {"bar": "missed, with an error in a change of 21% (23% among films), against a bar of 11% and 64% for predicting no change", "least_change_taken_as_resolved": "26%"}, "refractive index": {"bar": "missed, with an error in a change of 4.1% among films, against a bar of 3.5% and 19% for predicting no change", "least_change_taken_as_resolved": "7%"}, "dielectric constant κ": {"bar": "missed, with an error in a change of 37% (45% among films), against a bar of 15% and 90% for predicting no change", "least_change_taken_as_resolved": "57%"}, "Tauc gap": {"bar": "missed, with an error in a change of 23%, against a bar of 9% and 39% for predicting no change", "least_change_taken_as_resolved": "26%"}, "mean bond length": {"bar": "missed, with an error in a change of 2.7% among films, against a bar of 2% and 22% for predicting no change", "least_change_taken_as_resolved": "4%"}, "mean coordination number": {"bar": "missed, with an error in a change of 13% (15% among films), against a bar of 10% and 69% for predicting no change", "least_change_taken_as_resolved": "17%"}}}, "atoms_in_the_cell": {"Al": 25, "La": 11, "O": 62, "Si": 4}, "density_g_per_cm3": 4.131, "youngs_modulus_gpa": 109.318, "mean_coordination": 5.125, "mean_bond_length_angstrom": 2.068, "formation_energy_ev_per_atom": -3.367, "static_dielectric_constant": 12.401, "refractive_index": 1.77, "tauc_gap_ev": 6.123, "bulk_modulus_gpa": 85.553, "shear_modulus_gpa": 42.469, "electronic_dielectric_constant": 3.076, "hse06_gap_between_levels_at_gamma_ev": 5.375, "failures": [], "structure_from_the_learned_potential": {"cubic_cell_side_angstrom": 11.021, "positions_angstrom": {"Al": [[3.429, 11.017, 8.079], [0.748, 0.624, 7.105], [4.7, 4.518, 6.99], [9.38, 9.077, 6.817], [0.795, 5.011, 3.751], [2.607, 6.989, 1.933], [1.175, 9.011, 7.803], [2.904, 6.459, 6.14], [10.199, 7.072, 0.039], [1.113, 9.394, 10.986], [6.41, 0.682, 10.05], [9.477, 2.469, 3.132], [5.563, 6.746, 5.612], [0.164, 8.234, 2.878], [10.192, 10.483, 4.395], [0.884, 1.078, 10.034], [7.746, 8.747, 9.64], [5.529, 1.848, 6.947], [0.315, 7.334, 5.414], [2.513, 2.764, 8.145], [5.798, 4.652, 0.468], [6.596, 1.501, 4.008], [8.264, 6.5, 6.554], [7.772, 3.538, 5.698], [1.517, 1.891, 4.862]], "La": [[8.49, 5.607, 2.978], [0.312, 4.087, 0.674], [9.05, 10.651, 1.163], [3.959, 4.161, 3.354], [8.699, 0.867, 7.529], [2.962, 9.761, 4.48], [2.316, 6.292, 9.427], [3.404, 1.302, 1.449], [5.952, 9.68, 6.814], [4.553, 9.252, 10.962], [10.348, 4.269, 8.226]], "O": [[4.346, 5.337, 5.384], [4.121, 7.795, 5.909], [9.387, 3.608, 10.122], [4.221, 2.985, 7.764], [1.299, 2.089, 0.379], [6.313, 6.094, 1.428], [1.946, 8.275, 2.92], [1.719, 5.454, 2.241], [1.747, 2.156, 6.645], [7.245, 3.73, 0.855], [0.054, 6.007, 9.931], [7.906, 1.485, 10.533], [1.451, 8.595, 9.445], [8.344, 5.185, 5.434], [6.438, 7.603, 9.372], [6.124, 3.491, 6.339], [5.738, 5.923, 7.387], [4.132, 6.783, 2.795], [0.338, 8.103, 0.977], [9.057, 8.289, 10.63], [4.397, 10.279, 2.324], [6.997, 10.076, 10.5], [8.149, 5.893, 8.235], [6.772, 1.112, 5.743], [2.077, 10.37, 7.12], [2.395, 0.807, 3.816], [8.146, 9.384, 8.045], [1.499, 3.886, 9.061], [5.949, 5.041, 9.791], [3.177, 7.261, 0.308], [10.727, 9.946, 7.544], [5.114, 2.219, 3.467], [4.329, 3.958, 1.081], [7.924, 2.825, 3.994], [8.973, 2.967, 6.832], [6.951, 0.108, 2.874], [6.34, 6.492, 3.966], [10.978, 10.73, 10.725], [0.384, 9.035, 4.796], [9.818, 7.384, 6.466], [9.405, 2.445, 1.356], [4.35, 0.536, 6.694], [5.453, 9.685, 4.547], [4.94, 0.752, 10.909], [6.25, 8.548, 2.244], [9.844, 9.368, 2.874], [9.676, 5.846, 1.156], [2.523, 10.302, 0.389], [4.381, 9.72, 8.7], [10.923, 1.44, 8.511], [1.501, 7.551, 6.903], [3.173, 5.408, 7.533], [10.644, 6.7, 3.756], [9.846, 0.81, 3.263], [6.442, 1.041, 8.323], [2.464, 1.157, 9.038], [1.735, 3.459, 4.086], [10.359, 4.003, 3.279], [0.138, 0.759, 5.431], [1.509, 5.956, 5.114], [8.895, 10.205, 5.599], [7.04, 7.66, 6.141]], "Si": [[5.697, 7.026, 2.581], [8.391, 2.885, 0.151], [6.592, 6.098, 8.781], [5.815, 9.964, 3.02]]}}, "structure_relaxed_by_dft": {"cubic_cell_side_angstrom": 10.995, "positions_angstrom": {"Al": [[3.429, 10.995, 8.047], [0.753, 0.634, 7.093], [4.696, 4.507, 6.981], [9.353, 9.048, 6.818], [0.791, 5.007, 3.738], [2.604, 6.973, 1.93], [1.173, 8.998, 7.783], [2.895, 6.446, 6.132], [10.16, 7.065, 0.042], [1.095, 9.379, 10.966], [6.395, 0.685, 10.019], [9.47, 2.456, 3.123], [5.551, 6.744, 5.599], [0.161, 8.215, 2.874], [10.159, 10.453, 4.393], [0.89, 1.069, 10.016], [7.707, 8.724, 9.642], [5.524, 1.846, 6.917], [0.315, 7.317, 5.405], [2.51, 2.773, 8.138], [5.776, 4.606, 0.462], [6.595, 1.493, 3.988], [8.247, 6.483, 6.533], [7.763, 3.523, 5.68], [1.508, 1.891, 4.853]], "La": [[8.461, 5.562, 2.965], [0.32, 4.081, 0.659], [9.023, 10.618, 1.167], [3.948, 4.146, 3.363], [8.7, 0.862, 7.527], [2.953, 9.742, 4.474], [2.299, 6.294, 9.408], [3.397, 1.322, 1.437], [5.966, 9.68, 6.784], [4.524, 9.252, 10.93], [10.322, 4.291, 8.196]], "O": [[4.331, 5.334, 5.378], [4.102, 7.789, 5.897], [9.358, 3.613, 10.088], [4.218, 2.971, 7.746], [1.299, 2.086, 0.383], [6.284, 6.037, 1.429], [1.942, 8.261, 2.913], [1.714, 5.447, 2.23], [1.746, 2.169, 6.633], [7.208, 3.673, 0.854], [0.038, 6.017, 9.896], [7.911, 1.459, 10.48], [1.454, 8.592, 9.427], [8.333, 5.168, 5.42], [6.412, 7.566, 9.385], [6.116, 3.489, 6.321], [5.739, 5.914, 7.364], [4.118, 6.774, 2.804], [0.336, 8.085, 0.977], [9.024, 8.296, 10.637], [4.386, 10.255, 2.291], [6.95, 10.051, 10.49], [8.142, 5.886, 8.222], [6.772, 1.113, 5.722], [2.072, 10.352, 7.096], [2.374, 0.803, 3.798], [8.123, 9.346, 8.049], [1.492, 3.879, 9.074], [5.941, 4.986, 9.756], [3.181, 7.241, 0.308], [10.697, 9.928, 7.537], [5.106, 2.216, 3.47], [4.298, 3.927, 1.083], [7.913, 2.824, 3.975], [8.968, 2.961, 6.811], [6.94, 0.105, 2.848], [6.331, 6.477, 3.961], [10.937, 10.71, 10.704], [0.385, 9.017, 4.786], [9.804, 7.359, 6.462], [9.394, 2.434, 1.349], [4.34, 0.54, 6.654], [5.443, 9.651, 4.521], [4.916, 0.781, 10.854], [6.235, 8.516, 2.211], [9.808, 9.336, 2.879], [9.64, 5.834, 1.151], [2.496, 10.307, 0.382], [4.383, 9.693, 8.659], [10.902, 1.437, 8.499], [1.501, 7.54, 6.886], [3.167, 5.387, 7.528], [10.627, 6.677, 3.747], [9.826, 0.798, 3.256], [6.43, 1.033, 8.29], [2.455, 1.151, 9.008], [1.735, 3.458, 4.081], [10.346, 3.986, 3.271], [0.133, 0.763, 5.427], [1.494, 5.928, 5.122], [8.867, 10.176, 5.603], [7.034, 7.651, 6.124]], "Si": [[5.684, 6.997, 2.57], [8.379, 2.862, 0.141], [6.581, 6.072, 8.769], [5.803, 9.934, 2.992]]}}, "run_times": ["melt and quench on the learned potential PET-MAD-S 1.6 (with VASP's single points, to correct its pressure), 6 runs (99 to 102 atoms): 2,746 to 3,634 s each on 4 vCPUs (Intel Xeon).", "r²SCAN+rVV10 relaxation in VASP, 6 runs (99 to 102 atoms): 282 to 588 s each on 16 vCPUs (AMD EPYC, Intel Xeon).", "r²SCAN response to a field in VASP, 4 runs (99 to 102 atoms): 1,037 to 2,298 s each on 16 vCPUs (AMD EPYC, Intel Xeon).", "r²SCAN+rVV10 force constants in VASP, 4 runs (99 to 102 atoms): 619 to 1,328 s each on 16 vCPUs (AMD EPYC).", "r²SCAN+rVV10 elastic constants in VASP, 6 runs (99 to 102 atoms): 904 to 1,591 s each on 16 vCPUs (Intel Xeon).", "HSE06 levels in VASP, 4 runs (99 to 102 atoms): 172 to 299 s each on 16 vCPUs (AMD EPYC, Intel Xeon).", "r²SCAN optical spectrum in VASP, 4 runs (99 to 102 atoms): 568 to 1,192 s each on 16 vCPUs (AMD EPYC, Intel Xeon)."]}